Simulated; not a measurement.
{"formula": "TiMn2", "space_group": "P6_3/mmc", "property": "relaxed structure and ground state", "method": {"name": "AM05", "program": "VASP 6.6.1", "in_general": "The crystal is relaxed with density functional theory in VASP, a plane-wave PAW code, using AM05, a GGA functional, with spin. DFT starts from a learned potential's guess (PET-MAD or PET-OMat) where that lies near the starting structure, and from the starting structure too where the guess goes far. A few collinear magnetic orders are tried wherever a moment survives, and the relaxation keeps the starting symmetry unless such an order lowers it. All this is at 0 K, for perfectly ordered crystals, without zero-point energy, spin–orbit coupling, a Hubbard U or long-range dispersion forces. VASP gives the energies, forces and stresses, and our own optimiser moves the atoms and the cell, with the stress corrected for the finite cutoff."}, "structure": {"cell": {"a": 4.669, "c": 7.723}, "sites": [["Ti", "4f", "1/3", "2/3", 0.0631], ["Mn", "2a", 0, 0, 0], ["Mn", "6h", 0.8279, 0.6558, 0.25]], "relaxed_in": "AM05", "starting_structure": "a measured one from the Crystallography Open Database", "before_relaxation": {"space_group": "P6_3/mmc", "cell": {"a": 4.833, "c": 7.938}, "sites": [["Ti", "4f", "1/3", "2/3", 0.064], ["Mn", "2a", 0, 0, 0], ["Mn", "6h", 0.8279, 0.6558, 0.25]]}}, "values": {"volume_Å3_per_atom": 12.15, "density_g_per_cm3": 7.19, "formation_energy_eV_per_atom": -0.324, "band_gap_eV": 0.0, "magnetic_order": "none"}, "measured": ["Measured at an unlisted temperature: a = 4.833 Å and c = 7.938 Å (Portugaliae physica 17, 173, 1986; COD 1523418). The relaxed volume is 9.2% smaller. In the measured cell, the relaxed fractional coordinates put every atom within 0.01 Å of its measured place."], "notes_on_the_results": {"notes": ["Relaxed TiMn₂: space group P6_3/mmc, 12 atoms in the primitive cell, 12.15 Å³ per atom, 7.19 g/cm³", "Neighbours: Ti has 12 Mn (3 at 2.74 and 9 at 2.75 Å) and 4 Ti (3 at 2.87 and 1 at 2.89 Å). Mn1 has 6 Mn at 2.38 Å and 6 Ti at 2.74 Å [icosahedron]. Mn2 has 6 Mn (2 at 2.26, 2 at 2.38 and 2 at 2.41 Å) and 6 Ti at 2.75 Å [icosahedron].", "Formation energy: −0.324 eV per atom, from ω-Ti (space group P6/mmm; AM05 puts this form 16 meV per atom lower than hcp Ti) and fcc Mn (space group Fm-3m, not its usual form).", "Magnetism: no moments. No lower state came from starting with parallel or opposed spins. The first, coarse run had moments, which died in the relaxation.", "Band gap (AM05): none, so it is a metal. The density of states at the Fermi level, averaged over about 0.1 eV, is 1.36 per eV per atom."]}, "run_times": {"this_calculation": ["The learned potential PET-OMat, first guess at the structure, which DFT may not use (12 atoms): 8 s on 4 vCPUs (Intel Xeon).", "VASP, AM05 single point, 15 runs (12 atoms): from 87 s (192 k-points, light settings) to 12 min (196 k-points, spin-polarised, light settings) on 16 vCPUs, summing to 65 min.", "VASP, AM05 single point, 5 runs (24 atoms, 96 k-points, spin-polarised, light settings): 18 to 56 min each on 32 vCPUs, summing to 2.7 h.", "The learned potential PET-OMat, finite-difference Hessian to precondition DFT's relaxation, 9 runs: from 7 s (12 atoms) to 15 s (24 atoms) on 4 vCPUs, summing to 79 s.", "VASP, AM05 relaxation, 7 runs (12 atoms): from 7.8 min (405 k-points, 3 steps) to 27 min (144 k-points, spin-polarised, 6 steps) on 16 vCPUs, summing to 2.1 h.", "VASP, AM05 relaxation, 2 runs (24 atoms, 60 k-points, spin-polarised, 8 steps): 62 to 85 min each on 32 vCPUs (AMD EPYC).", "VASP, AM05 single point with band energies (12 atoms, 405 k-points, bands at 88 k-points): 8.3 min on 16 vCPUs (AMD EPYC).", "Together these used 219 vCPU-hours."]}}